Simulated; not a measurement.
{"formula": "Nb5Mo3", "space_group": "P4/mmm", "property": "orbital make-up of the electronic states", "method": {"name": "r²SCAN, with Löwdin's projections of the states", "program": "our DFT code", "known_error": "In our tests on 61 crystals, our DFT code and VASP agreed within 0.05 eV on a centre and 1 point on a share nine times in ten, but another choice of orbitals often changes a share by 10 to 60% of itself, and typically moves a centre by 0.1 eV, or by 0.3 for an early metal's d and 0.7 for a metal's p."}, "notes": ["Our DFT code projects the states on free atoms' orbitals, made orthogonal by Löwdin's method, and our own script averages over energy, so counts and shares are approximate.", "A shell's centre is the mean energy of the middle 80% of its filled states, over all its element's atoms, and its marks are the means around their 10% and 90% points. Its count includes its share of the bonds, so a formally empty shell has one too.", "Energies are from the Fermi level, and states are counted down to −17 eV. A shell may have gaps between its marks, so its centre is a mean and needn't be a level. Weight in a distant band can pull a mark far out, and the centre too.", "Densities of states are of both spins, and are converged to about 5%, except beside narrow peaks and in dips. Those at the Fermi level are averaged over about 0.1 eV, so beside a steep edge they take in its tail.", "The rest of the states lies in shells that aren't named, such as most elements' outer s, or in no orbital, as between the atoms. Most metals' empty p shells aren't projected on, so their neighbours' counts and shares take in part of that weight."], "values": {"filled_shells": {"Nb 4d": {"electrons_per_atom": 4.2, "centre_eV": -1.92, "lower_mark_eV": -3.6, "upper_mark_eV": -0.4}, "Mo 4d": {"electrons_per_atom": 5.3, "centre_eV": -1.94, "lower_mark_eV": -3.6, "upper_mark_eV": -0.5}}, "states_at_the_fermi_level_per_eV_per_atom": 0.7, "mean_states_per_eV_per_atom_in_ranges_from_the_fermi_level": {"−1.5 to 0 eV": 1.3, "−0.3 to 0 eV": 0.99, "0 to 0.3 eV": 0.64, "0 to 1.5 eV": 0.51}, "shares_at_the_fermi_level_percent": {"Nb 4d": 49, "Mo 4d": 32, "the rest": 19}, "states_at_the_fermi_level_per_eV_per_atom_of_its_element": {"Nb 4d": 0.55, "Mo 4d": 0.6}}, "structure": {"cell": {"a": 3.232, "c": 13.038}, "sites": [["Nb", "1a", 0, 0, 0], ["Nb", "2g", 0, 0, 0.2435], ["Nb", "2h", 0.5, 0.5, 0.379], ["Mo", "1b", 0, 0, 0.5], ["Mo", "2h", 0.5, 0.5, 0.1246]], "relaxed_in": "r²SCAN", "starting_structure": "a calculated one from the Open Quantum Materials Database"}, "ground_state": {"method": "r²SCAN", "program": "our DFT code", "energy_above_hull_meV_per_atom": 0, "magnetic_order": "none"}, "notes_on_the_results": {"notes": ["Within 1.5 eV of the Fermi level the density of states, per eV and atom and averaged over about 0.1 eV, is highest (1.82) at −0.60 eV. It stays above half of that from −2.28 to −0.12 eV. Within 1.5 eV of the Fermi level it is lowest (0.35) at +0.75 eV."]}, "run_times": {"this_property": ["Our DFT code, r²SCAN single point with density of states (8 atoms, 363 k-points, 2,000-point k-mesh for the density of states): 29 s on 4 vCPUs (AMD EPYC)."]}}